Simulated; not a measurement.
{"defect": "a dangling bond on Si, backed by two Si and one O", "passivant": "H", "place": "0.5 Å into the Si from interface 1, the upper (001) face of Si under HfO₂", "stack": "HfO₂ on Si(001)", "series": ["one dangling bond's passivants (at H113, a dangling bond on Si, backed by two Si and one O) in a stack of HfO₂ on Si(001), by the passivant", "H on the dangling bonds in a stack of HfO₂ on Si(001)"], "model": "The clean cell has 237 atoms and is 10.9 × 10.9 Å in the plane. It repeats 17 Å of Si and 14 Å of amorphous HfO₂, with no vacuum. The cell is a periodic stack of 17 Å of Si(001), at its own r²SCAN lattice in the plane, and 14 Å of amorphous HfO₂, of about 10.0 g/cm³. The channel's two faces have 24 Si–O and 4 Si–H bonds, and 2 Si–Si between their own atoms. The film has just enough oxygen to close every shell. The learned potentials NEP89 and PET-MAD melted the film and cooled it over about 160 ps, with restraints that kept the faces' chosen bonds, the layers and a small dipole, and kept it from crystallising. It was chosen from several such quenches for a clean gap and a weak field in the channel, in r²SCAN. r²SCAN made and undid 24 defects in it, to let it settle, and relaxed its atoms and its period. A real interface has many local structures, and this is only one model.", "method": "Plane-wave PAW DFT in our DFT code, with waves that fade out about a cutoff of 510 eV and end at 561, the one k-point (¼, ¼, ¼) and 0.01 eV of Gaussian smearing. The meta-GGA r²SCAN and the screened hybrid HSE06 each relaxed all the atoms, at a fixed lattice. The learned potential PET-MAD, which knows no charge, relaxed 10 starts of the bare defect and 13 with the passivant, and proposed their forms. Rough neutral single points, and then the relaxed states' orbitals, suggested which charges could be stable with the Fermi level between about -1.6 and 2.7 eV on HSE06's scale below. No charge past ±4 was tried, nor past ±2 in a cell that differs from the clean one only by an O atom or an added H. r²SCAN relaxed the likeliest forms, and any that were built by rule, with the charge +1, 0 or −1 when bare and 0 with the passivant. In each charge that the passivated one held, it also relaxed any new form among the lowest two that another learned potential found from those forms and 32 or more distortions. HSE06 relaxed the lowest of them, and further starts. Each charge's lowest state was then solved again with a free spin and a search for lower electronic states. A charge counts only if it stays at the defect, and its periodic images are removed by this study's own solution of Komsa and Pasquarello's model for layered dielectrics. The single points are only of the charges that HSE06 holds. So small a cell can't show a shallow level. A layer's band edges are calculated apart, in the same functional on a k-mesh, and lined up by the potential at its inner atoms. They are the bulk material's, and lack a thin layer's confinement, though a monolayer's are those of the lone sheet. A crystal's have r²SCAN's shift from spin–orbit coupling, which nothing else has, and a glass's lie in the tails of its bands. No energy has vibrations or temperature.", "known_errors": "Against 10 measured activation energies of H₂'s reaction with dangling bonds and of the H's loss, with zero-point terms, HSE06 was 0.35 eV off on average (16% of their size). That missed our marks, but beat predicting no change between like cases. The others' mean misses were: HISS 0.36 eV (17%), r²SCAN 0.39 eV (18%). At the Si and Ge of a channel, its barriers counted from H₂ in the gas were on average 0.33 eV too low (21%), and its energies to free an H atom 0.48 eV too high (18%). Some of the measured barriers count from H₂ dissolved in the oxide, which could move that first error by 0.1 eV (6%) either way. Those are all in Si, SiGe, SiC or SiO₂, and no other material's, passivant's or step's energy was checked. r²SCAN's anharmonic X–H stretches were on average 2.6% from 12 measured ones, some of them on free surfaces. That failed our check, as it did no better between like cases than predicting no change. Against 10 measured levels of dangling bonds at Si and SiC under SiO₂, HSE06 was 0.58 eV off on average (28% of the gap). That failed our check, as it did no better between like cases than predicting no change. On Si its +1/0 levels were on average 0.31 eV too low (28%), and its 0/−1 levels 0.13 eV too high (12%). On SiC those of a C adatom over a second-layer C, which may not be the measured centre, were 2.01 eV too high (62%). Against 46 measured levels of main-group defects in bulk crystals, placed in the middle of such stacks' channels, HSE06 gave a value for 43, and was 0.13 eV off on average (7% of the gap). That missed our marks, but beat predicting no change between like cases. Against 24 measured levels of transition metals placed likewise, HSE06 was 0.18 eV off on average (13% of the gap). That passed our check. Against 9 measured levels in insulators, which are less surely assigned, HSE06 gave a value for 7, and was 0.54 eV off on average (8% of the insulator's calculated gap), mostly too low. That missed our marks, but beat predicting no change between like cases. Against 36 measured valence offsets at insulators, HSE06 was 0.73 eV off on average (36% of their size), mostly too low. That missed our marks, but beat predicting no change between like cases. HSE06's isotropic hyperfine couplings were a median of 22% from 9 measured ones. That missed our marks, but beat predicting no change between like cases. This stack's HSE06 barrier for holes from Si into amorphous HfO₂, as a mean over its interfaces, is 0.20 eV (8%) under the median of 6 laboratories' measurements, which span 0.6 eV. This stack's HSE06 barrier for electrons from the valence edge of Si into amorphous HfO₂, as a mean over its interfaces, is 0.07 eV (2%) under one laboratory's measurement. A 4×4 k-mesh moved r²SCAN's formation energies of seven defects by up to 0.03 eV (about 1%) in a stack on Si that is 12 Å wide, and a Si vacancy's by 0.18 eV (about 5%) in one of 11 Å. The search for forms had one round unless the method says two, and it can miss a lower one, above all in a glass. After one round, a harder search put some charge over 0.1 eV lower in r²SCAN in 18 of 70 random defects, by 0.55 eV on average (19% of those formation energies) and up to 1.3. After two, a third round did so in 8 of 50 others, by 0.47 eV on average (23% of those formation energies) and up to 1.0. A state with fewer than two unpaired electrons had our DFT code's light search for lower electronic states, and its standard one lowered none of 180 such states. In 139 defects, VASP's r²SCAN levels on the same structures differed by 0.02 eV on average (0.8% of the first layer's HSE06 gap). In 73 cases drawn at random, a wider search from another seed found a passivated form over 0.1 eV lower in r²SCAN for 21, by up to 3.44 eV (74% of its binding energy). In 69 cases, VASP's r²SCAN binding energy on the same structures differed by 0.03 eV on average (0.5%).", "notes": ["The passivated site is the clean stack's own, which was built round this H.", "In each charge the search preferred forms in which the passivant stays as a cap on that atom. One with other bonds can be lower.", "The lone interstitial: In HSE06's charge +1 it brings the new bonds Si36–H238 and Si43–H238. In HSE06's charge −1 it brings the new bond Si55–H238.", "With the passivant: No other charge was run, as no form had an orbital at the defect that could take one in that range. This cell can't show a shallow level.", "With the passivant: The defect may have further levels in its own layer's wider gap, since a charge whose orbital lies in the bands of Si can't be kept on it here."], "conventions": "Edges, levels and orbitals count from each functional's own valence edge of Si, where that layer comes nearest to the bare defect, though a lone interstitial inside that layer counts from the edge at its own place. A built-in field makes that edge vary with depth, which moves any energy that changes the charge. A binding energy is what it takes to remove the passivant, and a reaction energy is negative where passivation gives energy off. An energy at an edge or at mid-gap has the Fermi level there in Si, and each defect in its lowest held charge. Atoms keep their numbers in the clean stack, added ones follow those, and z runs across the layers. Each near atom is at its periodic image nearest the defect, so a bond may cross the cell's edge. An IAO charge is an atom's charge in our DFT code's intrinsic atomic orbitals.", "band_edges_eV": {"HSE06": {"Si": {"valence": 0.0, "conduction": 1.13}, "amorphous HfO₂": {"valence": -2.18, "conduction": 3.38}}, "HISS": {"Si": {"valence": 0.0, "conduction": 1.41}, "amorphous HfO₂": {"valence": -2.5, "conduction": 3.86}}, "TASK": {"Si": {"valence": 0.0, "conduction": 1.0}, "amorphous HfO₂": {"valence": -1.91, "conduction": 3.41}}, "r²SCAN": {"Si": {"valence": 0.0, "conduction": 0.76}, "amorphous HfO₂": {"valence": -1.67, "conduction": 2.78}}, "G₀W₀ from HSE06, in the bulk crystal, on HSE06's scale, with no like correction to the defect's levels": {"known_error": "G₀W₀'s edges aren't shown to be better than the hybrids'. It has no vertex terms or vibrations, its gap of Si is 1.41 eV, or 26% over the 1.12 measured at room temperature, and a start from r²SCAN made seven crystals' gaps 6 to 15% narrower.", "Si": {"valence": -0.55, "conduction": 0.86}}}, "binding_energy_eV": {"against a free H atom": {"with both in charge 0": {"HSE06": 3.6, "HISS": 3.67, "r²SCAN": 3.63}, "at the valence edge": {"HSE06": 3.3, "HISS": 3.25, "r²SCAN": 3.63}, "at mid-gap": {"HSE06": 3.6, "HISS": 3.67, "r²SCAN": 3.63}, "at the conduction edge": {"HSE06": 3.5, "HISS": 3.63, "r²SCAN": 3.63}}, "against interstitial H, as found at one place 7.9 Å into the Si": {"at the valence edge, where HSE06 gives that the charge +1": {"HSE06": 1.87, "r²SCAN": 2.34}, "at mid-gap, where HSE06 gives that the charge +1": {"HSE06": 2.73, "r²SCAN": 2.72}, "at the conduction edge, where HSE06 gives that the charge −1": {"HSE06": 2.55, "r²SCAN": 2.72}}}, "reaction_energy_at_mid-gap_eV": {"exchanging atoms with H₂ molecules": {"HSE06": -1.33, "HISS": -1.41, "r²SCAN": -1.29}}, "effect on the gap of Si": {"bare, it has a deep level in the gap; with the passivant, it is neutral across the gap": ["HSE06", "HISS"], "bare, it is neutral across the gap; with the passivant, it is neutral across the gap": ["r²SCAN"]}, "lowest_held_charges_as_the_Fermi_level_rises_through_that_gap": {"bare": {"HSE06": ["+1", "0", "−1"], "HISS": ["+1", "0", "−1"], "TASK": ["0", "−1"], "r²SCAN": ["0"]}, "passivated": {"HSE06": ["0"], "HISS": ["0"], "r²SCAN": ["0"]}}, "charge_transition_levels_eV": {"bare": {"+1/0": {"HSE06": 0.29, "HISS": 0.42, "TASK": -0.03, "r²SCAN": 0.0}, "0/−1": {"HSE06": 1.03, "HISS": 1.36, "TASK": 0.91, "r²SCAN": 0.78}}, "passivated": "No deep level was found."}, "agreement_of_the_functionals": {"spread_of_the_binding_energy_at_mid-gap": "0.07 eV, or 2% of HSE06's binding energy", "all_give_the_reaction_with_the_elements_one_sign": true, "all_give_one_effect_on_the_gap": false}, "bare_at_mid-gap_in_HSE06": [{"charge": "0", "net_spin_moment_mu_B": 1, "atoms": [{"atom": "Si102", "bonds_angstrom": {"O107": 1.667, "Si94": 2.357, "Si93": 2.361}, "bond_angles_degrees": [107.6, 109.0, 112.9], "iao_charge": 0.51, "iao_charge_in_the_clean_stack": 0.67}], "largest_move_of_a_host_atom_angstrom": {"within 5 Å": 0.02, "beyond": 0.01}, "hirshfeld_spins": {"Si102": 0.56}, "hyperfine_couplings_MHz": [{"atom": "Si102", "isotope": "Si-29", "isotropic": -468.7, "principal_values": [-597.8, -406.0, -402.2]}, {"atom": "Si93", "isotope": "Si-29", "isotropic": -34.2, "principal_values": [-49.1, -27.6, -26.0]}, {"atom": "O107", "isotope": "O-17", "isotropic": -32.9, "principal_values": [-46.6, -26.4, -25.7]}, {"atom": "Si94", "isotope": "Si-29", "isotropic": -24.9, "principal_values": [-36.7, -20.0, -18.1]}], "localised_orbitals": [{"eV": -0.14, "spin": "up", "filling": 1.0, "share_on_the_near_atoms": 0.47, "largest_shares": {"Si102": 0.21, "Si93": 0.06, "Si85": 0.04, "Si74": 0.04}}, {"eV": 1.49, "spin": "down", "filling": 0.0, "share_on_the_near_atoms": 0.46, "largest_shares": {"Si102": 0.21, "Si94": 0.04, "Si93": 0.04, "Si85": 0.03}}], "included_correction_for_periodic_images_eV": 0.0}], "passivated_in_HSE06": [{"charge": "0", "net_spin_moment_mu_B": 0, "atoms": [{"atom": "Si102", "bonds_angstrom": {"H113": 1.483, "O107": 1.666, "Si93": 2.357, "Si94": 2.358}, "bond_angles_degrees": [106.9, 107.5, 108.9, 109.8, 110.5, 113.1], "iao_charge": 0.67, "iao_charge_in_the_clean_stack": 0.67}, {"atom": "H113", "bonds_angstrom": {"Si102": 1.483}, "iao_charge": -0.11, "iao_charge_in_the_clean_stack": -0.11}], "distances_across_the_defect_angstrom": {"Si102–H113": 1.48}, "largest_move_of_a_host_atom_angstrom": {"within 5 Å": 0.01, "beyond": 0.01}, "included_correction_for_periodic_images_eV": 0.0, "near_atoms_angstrom": {"H113": [0.35, 0.27, 0.6], "Si102": [-0.35, -0.27, -0.6], "O107": [-1.39, -1.45, -0.06], "Si94": [1.21, -1.24, -2.07], "Si93": [-1.44, 1.47, -1.77], "O139": [0.06, -1.67, 2.53], "O108": [2.56, -2.14, 0.66], "O177": [-2.06, 0.46, 2.7], "O227": [2.55, 0.28, 2.43], "O199": [0.48, 1.22, 3.3], "Si101": [-2.48, -2.57, -0.62], "Si97": [2.29, -2.85, -0.81], "Hf236": [1.2, -3.21, 1.95], "Hf146": [2.09, 2.3, 2.61], "Hf163": [-1.2, 2.4, 3.1], "O110": [2.83, 2.86, 0.85], "Hf185": [1.19, -0.55, 4.02], "Si85": [-2.76, 0.14, -3.24], "Si86": [-0.04, -2.51, -3.56]}}], "hydrogen's_vibrations_in_r²SCAN": {"charge": "0", "stretches_with_only_that_bond's_atoms_moving_per_cm": [{"bond": "Si102–H113", "length_angstrom": 1.484, "with_H": {"harmonic": 2206, "anharmonic_fundamental": 2139}, "with_D": {"harmonic": 1587, "anharmonic_fundamental": 1552}}], "harmonic_modes_of_its_H_with_all_other_atoms_held_per_cm": [633, 760, 2171], "their_zero_point_energy_eV": {"H": 0.221, "D": 0.156}}, "run_times": ["r²SCAN relaxation in our DFT code, 35 runs (236 to 238 atoms): 74 to 728 s each on 16 vCPUs (AMD EPYC, Intel Xeon).", "search of the defect's forms with the learned potential PET-MAD, 4 runs (236 to 238 atoms): 177 to 354 s each on 16 vCPUs (AMD EPYC, Intel Xeon).", "r²SCAN single point with a search for lower states in our DFT code, 8 runs (236 to 238 atoms): 206 to 1,078 s each on 16 vCPUs (AMD EPYC, Intel Xeon).", "r²SCAN rough single points on the proposed forms in our DFT code, 8 runs (236 to 238 atoms): 77 to 216 s each on 16 vCPUs (AMD EPYC, Intel Xeon).", "HSE06 relaxation in our DFT code (237 atoms): 712 s on 16 vCPUs (AMD EPYC).", "HSE06 single point with a search for lower states in our DFT code, 4 runs (236 to 237 atoms): 973 to 1,261 s each on 32 vCPUs (AMD EPYC).", "HSE06 relaxation in our DFT code, 9 runs (236 to 238 atoms): 20 to 41 s each on one H200.", "HISS single point with a search for lower states in our DFT code, 3 runs (236 to 237 atoms): 79 to 81 s each on one H100.", "HISS single point with a search for lower states in our DFT code (237 atoms): 1,365 s on 32 vCPUs (AMD EPYC).", "HISS single point with a search for lower states in our DFT code (236 atoms): 82 s on one H200.", "TASK single point with a search for lower states in our DFT code, 4 runs (236 to 237 atoms): 240 to 639 s each on 16 vCPUs (AMD EPYC).", "relaxations with a learned potential, and not DFT, 7 runs (237 to 238 atoms): 5 to 11 s each on one shared H100.", "HSE06 relaxation in our DFT code (237 atoms): 18 s on one H100.", "HSE06 single point with a search for lower states in our DFT code (237 atoms): 62 s on one H100.", "r²SCAN displacements of hydrogen in our DFT code (237 atoms): 771 s on 16 vCPUs (Intel Xeon 6975P-C).", "HSE06 single point with a search for lower states in our DFT code, 3 runs (238 atoms): 57 to 67 s each on one H200."]}